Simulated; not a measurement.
{"formula": "TeO2", "space_group": "P-1", "property": "band gap under pressure", "method": {"name": "r²SCAN, from cells of slightly less and more volume with the shape and atoms relaxed, at 0 K", "program": "dft", "known_error": "In our tests of r²SCAN on nine mostly stiff crystals without moments, the gap's dE/d ln V was on average 1.0 eV from the measured one and its dE/dP 7 meV per GPa, though a soft crystal's error per GPa can be many times that."}, "notes": ["The slopes leave out spin–orbit coupling, which can change them.", "The remaining notes are on the crystal's structure and ground state.", "The gap in r²SCAN is typically 20 to 30% too narrow, by our tests."], "caution": "Some of these results are doubtful; see the notes after them.", "values": {"gap_slope_with_pressure_meV_per_GPa": null, "gap_slope_with_log_volume_eV": 1.07, "least_direct_gap_slope_with_log_volume_eV": -0.43, "hydrostatic_bulk_modulus_GPa": null}, "structure": {"cell": {"a": 5.794, "b": 7.071, "c": 7.866, "alpha": 73.79, "beta": 93.96, "gamma": 69.18}, "sites": [["Te", "2i", 0.0424, 0.4615, 0.2504], ["Te", "2i", 0.2472, 0.8218, 0.9763], ["Te", "2i", 0.3876, 0.8699, 0.4121], ["O", "2i", -0.0259, 0.8538, 0.1124], ["O", "2i", 0.0949, 0.1718, 0.2648], ["O", "2i", 0.2548, 0.497, 0.0793], ["O", "2i", 0.282, 0.4056, 0.4534], ["O", "2i", 0.3924, 0.9833, 0.6323], ["O", "2i", 0.4647, 0.8177, 0.1709]], "relaxed_in": "r²SCAN", "starting_structure": "a calculated one from the Open Quantum Materials Database"}, "ground_state": {"method": "r²SCAN", "program": "dft", "energy_above_hull_meV_per_atom": 27, "band_gap_eV": 3.11, "band_gap_with_spin_orbit_eV": 3.06, "magnetic_order": "none"}, "notes_on_the_results": {"notes": ["With 2% less and more volume (steps of 0.02 in ln V), and the shape and atoms relaxed, the pressure changes by +0.55 and −0.46 GPa, which is a bulk modulus of 25.1 GPa. Each 1% of volume changes a by 0.59%, b by 0.28% and c by 0.20%, and the angles too. Since layers, chains and molecules are too easily squeezed without dispersion forces, that modulus can't be trusted, and nor can a slope per GPa, so neither counts as a result.", "The r²SCAN gap changes by −23 meV when squeezed and by +20 meV when stretched, so dE/d ln V is 1.07 eV and dE/dP is −42.6 meV per GPa.", "The least direct gap changes by +9 meV when squeezed and by −8 meV when stretched, so its dE/d ln V is −0.43 eV and its dE/dP is 17.0 meV per GPa.", "A slope of under 1 eV in the volume is within the method's error, so even its sign is unsure.", "The remaining notes are on the crystal's structure and ground state.", "The crystal's relaxation moved far from the starting structure.", "The crystal lies 27 meV per atom above another structure of this formula, a measured one (COD 1520934) in space group P2_12_12_1, whose strongest bonds, judged by their lengths, form a three-dimensional network.", "Another structure of this formula, a measured one (COD 1530871) in space group P4_32_12, whose strongest bonds, judged by their lengths, form a three-dimensional network, lies 26 meV per atom below the crystal."]}, "run_times": {"this_property": ["r²SCAN relaxation in a fixed cell, 9 runs (18 atoms, 140 k-points): from 15 s (1 step) to 86 s (7 steps) on 16 vCPUs, summing to 6.1 min.", "r²SCAN single point with band energies, 3 runs (18 atoms, bands at 72 k-points): from 8 s (48 k-points) to 22 s (36 k-points) on 16 vCPUs, summing to 45 s.", "Together these used 1.8 vCPU-hours."]}}